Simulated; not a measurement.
{"title": "Diffusion of Be through NbAl₃, by Al vacancies", "series": ["Be in intermetallic compounds, on a host atom's site", "Guests in NbAl₃, on the Al site"], "method": "Plane-wave PAW DFT in our DFT code, in a neutral periodic cell of the ideal crystal, of fixed size, at 0 K, with no zero-point energy or spin–orbit coupling. The learned potential PET-OMat-S 1.0 proposed starting structures, and gives none of the values. r²SCAN relaxed them with quicker settings: a 2×2×2 k-mesh, a smearing of 0.2 eV, coarser grids, larger cores for a host's late metals, and plane waves that fade out around 390 eV. r²SCAN's energies are single points at those structures, on a 6×6×5 mesh (interpolated from a coarser one) with that cutoff at 390 eV and a search for lower electronic and magnetic states, and are extrapolated from a smearing of 0.1 eV to none. PBEsol, RPBE and optB86b-vdW gave single points on the coarse mesh, with spin only where r²SCAN has moments and with those structures stretched to each one's own lattice, and take r²SCAN's correction for the mesh.", "search": "The potential found 20 forms and tried 64 paths between them. r²SCAN then made 17 relaxations, screened the saddles that could matter by single points, and made 9 climbing-image elastic bands, from bent starts. No saddle's vibrations were calculated. The search allows one vacancy, within 5.2 Å of the guest, and at most one host atom on a wrong site, so it leaves out clusters of vacancies. This is diffusion through the perfect lattice, while in a real film grain boundaries are often much faster.", "definitions": "The migration barrier is the highest saddle of the lowest path found on which the guest can travel without end, over the defect's lowest form. The pair has to travel as a whole, so the vacancy must also get round the guest, or leave it and come back. A binding energy is positive where the two attract. The activation energies are the highest saddle over the lone guest on its site, with and without the cost of making the vacancy, and hold at low temperature while few guests are paired. But where a vacancy costs less than the binding energy, most guests on these sites are paired in equilibrium, so the one with equilibrium vacancies counts from the pair, and equals the migration barrier. Clusters aren't allowed for. A guest that prefers another sort of site has to pay that difference too. A removed host atom goes to a reservoir at either of two limits. Each is where the host meets that pure element (body-centred cubic Nb; face-centred cubic Al) or, if that comes first, where the other element's vacancies cost nothing. Each method has its own limits, which are named as in r²SCAN. These are outer bounds, which ignore antisites, the host's other compounds and any that the guest would form. A relaxation volume is by how much the defect would swell the crystal at a fixed shape (which the bulk modulus also assumes), and directions are on the conventional cell's three axes.", "known_errors": "Against measurements, the main method's activation energies with equilibrium vacancies, taken at a pure element's chemical potential or midway between the two and not at these records' narrower limits, were 51% off on average (2.25 eV, and at worst 101% too high, for Mo in MoSi₂) for 10 cases in TiC, ZrC, NbC, NiAl, MoSi₂, TiSi₂, CoSi₂ and TiN, and 9 were too high. That misses our mark for the values. The other functionals erred alike. The cell's size and the search's limits explain a part. The rest, which wasn't tested, is probably that real samples are off stoichiometry, and diffuse by clusters of defects or along boundaries. So diffusion in a real film may be many decades faster. The barrier wasn't checked apart from the other terms. In tests, a final mesh 1.6 times as dense moved 9 barriers by 0.01 eV on average (0.4% of their size, and 0.03 eV at most), and 21 vacancies' formation energies by 0.03 eV on average (1.4% of their size, and 0.13 eV at most). Cells of twice the size moved 14 barriers by 0.09 eV on average (3.0% of their size, and 0.39 eV at most), and 12 vacancies' formation energies by 0.07 eV on average (2.3% of their size, and 0.29 eV at most). VASP in our DFT code's place moved 7 barriers by 0.01 eV on average (0.3% of their size, and 0.02 eV at most), and 4 vacancies' formation energies by 0.01 eV on average (0.3% of their size, and 0.02 eV at most). The search can miss a lower path or form. Of 53 routes that a test searched again, twice as hard and with other potentials, 4 ended with a saddle or a resting form over 0.1 eV lower, and 2 with one that much higher, by up to 23% of the barrier. Binding energies are less sure in proportion. The denser mesh moved 7 of them by 0.03 eV on average (9% of their size, and 0.06 eV at most), and the larger cells moved 10 by 0.04 eV (10%, and 0.14 eV at most).", "host": {"name": "NbAl₃", "structure": "TiAl₃ type", "space_group": "I4/mmm (139)", "r²SCAN lattice constants, Å": [3.835, 3.835, 8.579], "r²SCAN bulk modulus, GPa": 136, "supercell": "108 sites, at least 11.5 Å from their images", "formation energy, eV per atom": {"r²SCAN": -0.48, "PBEsol": -0.42, "RPBE": -0.42, "optB86b-vdW": -0.42}, "r²SCAN mean Bader charges, e": {"Nb": -0.58, "Al": 0.19}, "r²SCAN chemical potentials, in eV from the pure elements'": {"Nb-rich": {"Nb": 0.0, "Al": -0.64}, "Al-rich": {"Nb": -1.93, "Al": 0.0}}}, "values": {"migration barrier, eV": {"r²SCAN": 1.28, "PBEsol": 1.19, "RPBE": 1.15, "optB86b-vdW": 1.12}, "vacancy's formation energy, eV": {"against pure Al": {"r²SCAN": 2.42, "PBEsol": 2.29, "RPBE": 2.06, "optB86b-vdW": 2.18}, "Nb-rich": {"r²SCAN": 1.78, "PBEsol": 1.73, "RPBE": 1.5, "optB86b-vdW": 1.62}, "Al-rich": {"r²SCAN": 2.42, "PBEsol": 2.29, "RPBE": 2.06, "optB86b-vdW": 2.18}}, "activation energy with equilibrium vacancies, eV": {"Nb-rich": {"r²SCAN": 3.15, "PBEsol": 3.01, "RPBE": 2.74, "optB86b-vdW": 2.83}, "Al-rich": {"r²SCAN": 3.79, "PBEsol": 3.58, "RPBE": 3.3, "optB86b-vdW": 3.39}}, "binding energy of the lowest pair, eV": {"r²SCAN": -0.09, "PBEsol": -0.09, "RPBE": -0.09, "optB86b-vdW": -0.09}, "activation energy at a fixed concentration of vacancies, eV": {"r²SCAN": 1.37, "PBEsol": 1.29, "RPBE": 1.24, "optB86b-vdW": 1.21}, "the path's highest hop that moves the guest": {"in which": "the guest moves 2.89 Å", "its top over the lowest pair, eV": {"r²SCAN": 1.28, "PBEsol": 1.19, "RPBE": 1.15, "optB86b-vdW": 1.12}}, "directions": "That barrier is for travel within the (0 0 1) plane or any equivalent. A vacancy that goes further than 5.2 Å from the guest wasn't tried, and might open more directions at that barrier.", "migration barrier in all three dimensions (an upper bound), eV": {"r²SCAN": 1.3, "PBEsol": 1.19, "RPBE": 1.15, "optB86b-vdW": 1.12}, "agreement": "r²SCAN, PBEsol, RPBE and optB86b-vdW put the migration barrier from 1.12 to 1.28 eV, a spread of 12% of r²SCAN's value."}, "rates": {"about": "Each is log₁₀ of a rate in s⁻¹, as ν exp(−E/kT) with that functional's energy. ν is 8.5 THz, the frequency in a sine-shaped well of the limiting hop's r²SCAN height, length and mass. That leaves out the entropy and the number of equivalent hops, which can add two or more decades, and an error of 0.1 eV is 0.75 decades at 400 °C.", "one pair's passages over the highest saddle": {"100 °C": {"r²SCAN": -4.4, "PBEsol": -3.2, "RPBE": -2.6, "optB86b-vdW": -2.2}, "400 °C": {"r²SCAN": 3.3, "PBEsol": 4.0, "RPBE": 4.3, "optB86b-vdW": 4.6}, "800 °C": {"r²SCAN": 6.9, "PBEsol": 7.3, "RPBE": 7.5, "optB86b-vdW": 7.7}}}, "the lowest form, in r²SCAN": {"form": "The guest is on a site of Al, 0.04 Å from its centre. Empty site: Al (5.0 Å from the guest).", "guest's nearest atoms' distances, Å": {"Nb": [2.67, 2.68, 2.68, 2.69], "Al": [2.81, 2.81, 2.85, 2.85, 2.86, 2.86, 2.87, 2.87]}, "guest's Bader charge, e": 0.28, "guest's Bader volume, Å³": 9.3, "guest's moment, μB": 0.0, "relaxation volume, Å³": -6.9, "atoms around the guest (x y z from it, Å)": "Nb 1.89 -1.89 0.02; Nb 1.89 1.90 0.04; Nb -1.90 -1.89 0.04; Nb -1.90 1.90 0.05; Al 0.00 1.89 -2.08; Al -1.89 0.00 -2.08; Al 0.02 -1.89 -2.13; Al 1.89 -0.02 -2.13; Al 1.89 0.00 2.15; Al 0.00 -1.89 2.15; Al 0.00 1.89 2.16; Al -1.89 0.00 2.16"}, "the highest saddle, in r²SCAN": {"on a hop in which": "the guest moves 2.89 Å", "guest's nearest atoms' distances, Å": {"Al": [2.32, 2.32, 2.76], "Nb": [2.57, 2.57]}, "guest's moment, μB": 0.0, "relaxation volume, Å³": -3.7, "atoms around the guest (x y z from it, Å)": "Al -0.75 -1.98 -0.94; Al -0.75 1.98 -0.94; Nb 1.13 -1.95 1.23; Nb 1.13 1.96 1.23; Al -2.62 0.00 -0.88; Al 2.96 0.00 1.12; Nb -0.80 0.00 -3.07; Al 1.11 0.00 3.29"}, "path": {"about": "Energies here are r²SCAN's with the quicker settings, over form A, which is the lowest with the final ones. These hops can be repeated without end, and each round advances the guest by 1.92 Å along [1 0 0] on average.", "forms": {"A": {"energy, eV": 0.0, "form": "The guest is on a site of Al, 0.04 Å from its centre. Empty site: Al (5.0 Å from the guest)."}, "B": {"energy, eV": 0.16, "form": "The guest is on a site of Al, 0.06 Å from its centre. Empty site: Al (2.9 Å from the guest)."}, "C": {"energy, eV": 0.66, "form": "The guest is on a site of Al, 0.04 Å from its centre. Empty site: Al (2.7 Å from the guest)."}, "D": {"energy, eV": 0.56, "form": "The guest is on a site of Al, 0.04 Å from its centre. Empty site: Al (2.9 Å from the guest)."}}, "hops": [{"from": "B", "to": "C", "in which": "an atom of Al moves 2.45 Å", "top, eV": 1.01}, {"from": "C", "to": "B", "in which": "an atom of Al moves 2.45 Å", "top, eV": 1.01}, {"from": "B", "to": "D", "in which": "the guest moves 2.89 Å", "top, eV": 1.28}, {"from": "D", "to": "D", "in which": "an atom of Al moves 2.24 Å", "top, eV": 0.92}, {"from": "D", "to": "B", "in which": "the guest moves 2.89 Å", "top, eV": 1.28}]}, "run_times": ["r²SCAN relaxation of the perfect supercell, in our DFT code (108 atoms): 38 s on 16 vCPUs (AMD EPYC).", "r²SCAN single points at the full cutoff, on the fine mesh with a search for lower electronic states, and on the coarse mesh, in our DFT code, 11 runs (107 to 108 atoms): 24 to 36 s each on one H100.", "single points in PBEsol, RPBE, optB86b-vdW, in our DFT code, 4 runs (107 to 108 atoms): 9 to 29 s each on one H100.", "relaxations of a reference crystal or molecule in each functional, in our DFT code, 8 runs (1 to 4 atoms): 5 to 50 s each on 8 vCPUs (AMD EPYC, Intel Xeon).", "a search for forms and paths with the learned potential PET-OMat-S 1.0, which only proposes structures (107 atoms): 299 s on 8 vCPUs (Intel Xeon).", "a stretch of the search for the lowest path, which is many r²SCAN relaxations and elastic bands, in our DFT code (107 atoms): 96 s on one H100.", "a search for single sites' forms with the learned potential PET-OMat-S 1.0, which only proposes structures, 2 runs (107 to 108 atoms): 83 to 276 s each on 4 vCPUs (AMD EPYC).", "r²SCAN relaxations of one site, in our DFT code, 2 runs (107 to 108 atoms): 77 to 128 s each on 8 vCPUs (AMD EPYC, AMD EPYC 9755)."]}